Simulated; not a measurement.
{"formula": "Ta2NbTe4Se2", "space_group": "P3m1", "property": "band gap", "method": {"name": "HSE06, without phonons or spin–orbit coupling", "program": "dft", "known_error": "In our tests HSE06 left no gap in two magnets that are measured to have one of about 1 eV or more."}, "notes": ["The calculation keeps the crystal's symmetry, so it could miss a gap that needs orbitals or charges to order, or atoms to pair.", "Spin–orbit coupling, which is left out, can open a gap in a partly filled 4d or 5d shell.", "An atomic sphere holds only a third to three quarters of a 4d or 5d ion's spin.", "The remaining notes are on the crystal's structure and ground state.", "r²SCAN+rVV10 can give a metal moments that are too large, or that the real one lacks, and can choose the wrong order."], "caution": "The crystal's structure or ground state is in some doubt; see the notes after the results.", "structure": {"cell": {"a": 3.609, "c": 21.229}, "sites": [["Ta", "1a", 0, 0, 0], ["Ta", "1b", "1/3", "2/3", 0.3354], ["Nb", "1a", 0, 0, 0.6531], ["Te", "1a", 0, 0, 0.2483], ["Te", "1a", 0, 0, 0.4224], ["Te", "1b", "1/3", "2/3", 0.087], ["Te", "1b", "1/3", "2/3", 0.9129], ["Se", "1b", "1/3", "2/3", 0.5764], ["Se", "1b", "1/3", "2/3", 0.7297]], "relaxed_in": "r²SCAN+rVV10", "starting_structure": "a calculated one from the Alexandria database"}, "values": {"band_gap_eV": 0.0, "sizes_of_the_largest_moments_within_atomic_spheres_μB": {"Nb": 0.64, "Ta": 0.42}}, "ground_state": {"method": "r²SCAN+rVV10", "program": "dft", "energy_above_hull_meV_per_atom": 63, "band_gap_eV": 0.0, "magnetic_order": "antiferromagnetic", "kind_of_order_is_decided_in_this_method": false}, "notes_on_the_results": {"notes": ["The remaining notes are on the crystal's structure and ground state.", "The magnetic order is undecided, since the lowest states are too close to rank with confidence."]}, "run_times": {"this_property": ["HSE06 single point with band energies, 2 runs (18 atoms, 64 k-points, bands at 6 k-points, spin-polarised): 3.0 to 4.4 min each on 32 vCPUs (AMD EPYC).", "PBEsol+U single point, 6 runs (18 atoms, 16 k-points, spin-polarised): 10 to 44 s each on 4 vCPUs (AMD EPYC), summing to 2.8 min.", "PBEsol+U search for the lowest filling of the orbitals (18 atoms, 16 k-points, spin-polarised, light settings): 4.7 min on 4 vCPUs (AMD EPYC).", "Together these used 4.4 vCPU-hours."]}}